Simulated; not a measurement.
{"formula": "Ac2Au3Al4Ge", "space_group": "P-4m2", "property": "optical response and colour of a metal", "method": {"name": "r²SCAN", "program": "dft", "known_error": "In our tests on 21 metals, its reflectance near 633 nm missed the measured one by 4 percentage points in the median, but by 19 to 28 in copper, TiN and AuAl₂, and in an earlier test by 38 in VN."}, "notes": ["The spectrum is that of independent particles, without local fields or spin–orbit coupling. The free electrons' damping isn't calculated, but taken as 0.1 eV. The transitions between bands are smeared by 0.1 eV, and their lifetimes, which would smooth peaks and dips, are left out.", "A reflectance is a flat surface's at normal incidence, and the colour is that of its mirror reflection in daylight. They and ε are means over polarisations. The film is free-standing and has that mean ε, and the sunlight is AM1.5G. The sphere is far smaller than the wavelength, and a value for a range is a mean over photon energy. The dip is the lowest clear local minimum from 390 to 750 nm, and its place is only rough.", "r²SCAN puts the filled d bands of Au too high, so any transitions from them begin too low, in a true metal by some tenths of an eV.", "The lowest plasmon is taken as the first energy at which ε₁ rises through zero with an ε₂ under 2, or under 5 if that zero is sharp. The strongest peak of energy loss can lie far higher. Over 8 eV ε₁ often grazes zero, so the plasmon can be many eV wide, and another zero could have counted. Its energy hasn't been tested against measurement."], "structure": {"cell": {"a": 4.538, "c": 10.538}, "sites": [["Ac", "2g", 0, 0.5, 0.2477], ["Au", "1a", 0, 0, 0], ["Au", "2g", 0, 0.5, 0.6276], ["Al", "1c", 0.5, 0.5, 0.5], ["Al", "1d", 0, 0, 0.5], ["Al", "2g", 0, 0.5, 0.8717], ["Ge", "1b", 0.5, 0.5, 0]], "relaxed_in": "r²SCAN", "starting_structure": "a calculated one from the Alexandria database"}, "values": {"unscreened_plasma_energy_of_free_electrons_eV": 4.35, "least_unscreened_plasma_energy_over_polarisations_eV": 3.08, "polarisation_of_plasmon_and_onset": "across c", "lowest_plasmon_eV": 13.02, "interband_onset_eV": null, "reflectance_percent": {"450 nm": 52, "550 nm": 51, "633 nm": 49, "650 nm": 50}, "permittivity_at_633_nm": {"ε1": 0.04, "ε2": 15}, "dip_in_reflectance": {"wavelength_nm": 600, "reflectance_percent": 48}, "interband_ε2": {"0.5 eV": 71, "0.75 eV": 52, "1 eV": 35, "1.25 eV": 20, "1.5 eV": 16, "2 eV": 15, "3 eV": 16, "5 eV": 6.2}, "colour_CIELAB": {"L*": 76, "a*": -1, "b*": -2, "C*": 2}, "sunlight_absorbed_by_an_opaque_piece_percent": 40, "daylight_through_a_10_nm_film_percent": 26, "width_of_hyperbolic_range_eV": 0.0, "absorption_of_a_small_sphere_in_water_um2_per_um3": {"400 to 700 nm": 15, "700 to 1350 nm": 6.5}, "mean_interband_ε2_from_800_to_2500_nm": 36}, "ground_state": {"method": "r²SCAN", "program": "dft", "energy_above_hull_meV_per_atom": 0, "magnetic_order": "none"}, "notes_on_the_results": {"notes": ["The free electrons' plasma energy is 4.35 eV (4.9 across c and 3.1 along c). The plasmon is given for light polarised across c, where the crystal conducts best. That polarisation's ε₁ first rises through zero at 1.96 eV, but with an ε₂ of 15 that is too damped to count as a plasmon. The lowest zero that is sharp, or has little loss, is the plasmon at 13.02 eV.", "For light polarised across c, the ε₂ of the transitions between bands is already over 1 at 0.3 eV, the lowest energy that is looked at, so no onset is given. A clear window, in which it stays under 1 just above the plasmon, is looked for only where the plasmon lies under 5 eV.", "At 633 nm, by axis, ε is −0.13 + 15i across c and 0.37 + 16i along c.", "The absorption of a small sphere of it in water has no strong, clear peak between 0.5 and 5 eV, but rises to 86 μm² per μm³ by 5 eV. The sphere's plasmon needs ε₁ near −3.5 and a small ε₂.", "From 2.31 eV to 3.14 eV, ε₁ is negative for one polarisation and positive for another, and that is the widest of several such stretches. But to count as hyperbolic it has to be larger in size than ε₂ in both, and no such range is 0.05 eV wide. Within that stretch it comes nearest at 2.65 eV, where ε is −2.3 + 18i across c and 1.9 + 15i along c."]}, "run_times": {"this_property": ["r²SCAN single point with independent-particle optics (10 atoms, 294 k-points, 86 empty bands, k·p interpolation between the k-points): 44 min on 4 vCPUs (Intel Xeon)."]}}